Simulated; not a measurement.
{"formula": "Eu2Ni2Si", "space_group": "Immm", "property": "band gap", "method": {"name": "HSE06, without phonons or spin–orbit coupling", "program": "dft", "known_error": "In our tests HSE06 closed several narrow gaps, of up to 0.3 eV, and an optical one of 0.75 eV. A zero can also be false where the real crystal has a lower symmetry."}, "notes": ["The remaining notes are on the crystal's structure and ground state.", "r²SCAN puts Eu's filled 4f levels too high, which narrows the gap of a compound of divalent Eu or closes it, and its volume can be 5% too small.", "r²SCAN can choose the wrong magnetic order in a metal."], "structure": {"cell": {"a": 3.976, "b": 5.289, "c": 9.218}, "sites": [["Eu", "4i", 0, 0, 0.3092], ["Ni", "4g", 0, 0.2356, 0], ["Si", "2b", 0, 0.5, 0.5]], "relaxed_in": "r²SCAN", "starting_structure": "a calculated one from the Alexandria database"}, "values": {"band_gap_eV": 0.0}, "ground_state": {"method": "r²SCAN", "program": "dft", "energy_above_hull_meV_per_atom": 43, "band_gap_eV": 0.0, "magnetic_order": "ferromagnetic"}, "notes_on_the_results": {"notes": ["Neither spin has a gap at the Fermi level in HSE06.", "The remaining notes are on the crystal's structure and ground state.", "The crystal lies 43 meV per atom above another structure of this formula, one built by analogy with a form of Ni₂Al₂Si, in space group P-3m1."]}, "run_times": {"this_property": ["HSE06 single point with band energies, 2 runs (5 atoms, 135 k-points, bands at 17 k-points, spin-polarised): 20 to 56 s each on 16 vCPUs.", "PBEsol+U single point, 2 runs (5 atoms, 32 k-points, spin-polarised): 6 to 7 s each on 4 vCPUs (Intel Xeon).", "PBEsol+U search for the lowest filling of the orbitals (5 atoms, 32 k-points, spin-polarised, light settings): 13 s on 4 vCPUs (Intel Xeon).", "Together these used 22 vCPU-minutes."]}}